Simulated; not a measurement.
{"formula": "Ga3AlAs4", "space_group": "P-43m", "property": "a dopant's or impurity's charge states, levels and formation energy", "of": {"defect": "interstitial B"}, "series": ["Guests between the atoms in Ga3AlAs4 (P-43m)", "B between the atoms in different crystals"], "results": {"r²SCAN": {"method": {"name": "r²SCAN supercell at one k-point, searched from several starting structures in PBEsol, with more supplied afterwards, corrected for its size, and set against HSE06's band edges, with the energies of the states that are stable or nearly so from a larger supercell of 96 atoms at four k-points", "program": "VASP 6.6.1 for the supercells and the alignment of the band edges, and our DFT code for the host's permittivities, gap in HSE06 and competing phases, with our own scripts for the search, the relaxations and the size correction", "known_error": "As it's run here, against 10 measured levels of interstitials (all in Si or Ge), this method was 0.08 eV off on average, or 7% of the gap (18% at worst), where guessing mid-gap is 27% off. Any that it didn't find in the gap (2) count as at its edge. That passed our mark. The tests of the method as it's run here weren't blind: the calculation, and our rules for which values count, were refined after results on those cases had been seen, though nothing was fitted to them. Formation energies were checked only for 8 interstitial 3d metals in Si, and were 0.43 eV (16%) from measured ones on average, and mostly too low.", "formation_energies": "They are VASP's, all lowered by 0.01 eV, which is our DFT code's difference from it on single points at a charge of +1, each with its own elements. That is because VASP's PAW files here are lighter."}, "values": {"host_band_gap_in_HSE06_eV": 1.67, "stable_charges": [3, 1, 0, -1], "transition_levels": [{"charges": "+3/+1", "above_valence_band_eV": 0.1, "below_conduction_band_eV": 1.57}, {"charges": "+1/0", "above_valence_band_eV": 1.1, "below_conduction_band_eV": 0.57}, {"charges": "0/-1", "above_valence_band_eV": 1.17, "below_conduction_band_eV": 0.5}], "formation_energy_with_fermi_level_at_valence_band_top_eV": {"+3": 3.03, "+2": 3.63, "+1": 3.23, "0": 4.33, "-1": 5.5, "-2": 7.5, "-3": 9.43}, "formation_energy_with_fermi_level_in_mid_gap_eV": 4.07, "growth_for_these_energies": {"favours_the_defect": "most", "chemical_potentials_from_elements_at_0_K_eV": {"B": -0.09}, "in_equilibrium_with": ["elemental Ga", "solid B₆As from the Materials Project", "solid GaAs from the Materials Project"]}, "unpaired_electrons": {"+3": 0, "+1": 0, "0": 1, "-1": 0}, "capture_of_a_carrier": {"check_of_the_relaxation_energy": {"method": "r²SCAN in VASP, on its own structures, corrected for each cell's size", "in_the_first_supercell_at_one_k_point_eV": 0.06, "in_96_atoms_with_four_k_points_eV": 0.07}, "charge_before": 3, "captures": "electron", "zero_phonon_line_eV": 1.08, "relaxation_energy_eV": 0.06, "mean_phonon_energy_meV": null, "huang_rhys_factor": null, "classical_barrier_to_nonradiative_capture_eV": null, "emission_peak_if_radiative_eV": 1.02, "emission_width_at_300_K_eV": 0.13}}, "bader_charges": {"method": "Bader's partition of r²SCAN's density in our DFT code, on VASP's structures and spins, in units of e. They are usually much smaller than formal charges.", "by_the_cell's_charge": {"+3": {"guest": 0.24, "nearest_neighbours": [{"element": "As", "count": 4, "mean_charge": -0.73, "in_the_perfect_crystal": -1.1}]}, "+1": {"guest": -0.1, "nearest_neighbours": [{"element": "Ga", "count": 1, "mean_charge": 0.67, "in_the_perfect_crystal": 0.77}, {"element": "As", "count": 2, "mean_charge": -0.86, "in_the_perfect_crystal": -1.1}]}, "0": {"guest": -0.28, "nearest_neighbours": [{"element": "Ga", "count": 2, "mean_charge": 0.74, "in_the_perfect_crystal": 0.77}, {"element": "As", "count": 1, "mean_charge": -0.85, "in_the_perfect_crystal": -1.1}]}, "−1": {"guest": -0.35, "nearest_neighbours": [{"element": "Ga", "count": 2, "mean_charge": 0.7, "in_the_perfect_crystal": 0.77}, {"element": "As", "count": 1, "mean_charge": -0.96, "in_the_perfect_crystal": -1.1}]}}}, "second_code": {"method": "Our DFT code repeated the stable states in r²SCAN as single points on VASP's structures and spins, with its own PAW files and its own energies of the elements. It then searched each for a lower electronic state, with the spin free and the atoms held. The structures, the band edges, any change in a larger supercell and any hydrogen-like estimate are taken from the first calculation, so those aren't checked.", "levels_above_valence_band": {"(+3/+1)": {"VASP_eV": 0.1, "dft_eV": 0.11, "difference_as_percent_of_the_gap": 0.6}, "(+1/0)": {"VASP_eV": 1.1, "dft_eV": 1.11, "difference_as_percent_of_the_gap": 0.6}, "(0/−1)": {"VASP_eV": 1.17, "dft_eV": 1.16, "difference_as_percent_of_the_gap": -0.2}}, "formation_energy_from_the_elements_in_mid_gap": {"VASP_eV": 3.98, "dft_eV": 3.97, "difference_as_percent": -0.3}, "search_by_charge": {"+3": "It found no state more than 0.05 eV lower.", "+1": "It found no state more than 0.05 eV lower.", "0": "It found no state more than 0.05 eV lower.", "−1": "It found no state more than 0.05 eV lower."}}, "g0w0": {"method": "Our DFT code ran G₀W₀ from r²SCAN, without spin–orbit coupling, on the host's own cell, with a k-mesh of 3×3×3, and on the defect's closed shells, with the supercell's 48 sites and one k-point. A closed shell's quasiparticle gives the level with the atoms held, and our own code corrects that for the cell's size, taking its charge as a point. VASP's energy of the relaxation that follows is added where an electron leaves, and subtracted where one arrives. A level that takes several electrons at once is the mean of its steps. These levels weren't converged in the cell's size or checked against measurements, and a d or f level can depend strongly on the functional from which G₀W₀ starts.", "host's_gap_eV": 1.77, "levels": {"(+3/+1)": {"r²SCAN's_level_as_percent_of_HSE06's_gap": 6, "G₀W₀'s_level_above_its_valence_band_eV": 0.12, "as_percent_of_its_gap": 7, "steps": [{"from_charge": 3, "to_charge": 2, "G₀W₀'s_level_with_the_atoms_held_eV": 0.74, "r²SCAN's_relaxation_energy_eV": 0.06, "change_in_a_larger_supercell_eV": -0.02}, {"from_charge": 1, "to_charge": 2, "G₀W₀'s_level_with_the_atoms_held_eV": -0.43, "r²SCAN's_relaxation_energy_eV": 0.12, "change_in_a_larger_supercell_eV": -0.1}]}, "(+1/0)": {"r²SCAN's_level_as_percent_of_HSE06's_gap": 66, "G₀W₀'s_level_above_its_valence_band_eV": 1.32, "as_percent_of_its_gap": 75, "steps": [{"from_charge": 1, "to_charge": 0, "G₀W₀'s_level_with_the_atoms_held_eV": 1.59, "r²SCAN's_relaxation_energy_eV": 0.29, "change_in_a_larger_supercell_eV": 0.02}]}, "(0/−1)": {"r²SCAN's_level_as_percent_of_HSE06's_gap": 70, "G₀W₀'s_level_above_its_valence_band_eV": 1.25, "as_percent_of_its_gap": 71, "steps": [{"from_charge": -1, "to_charge": 0, "G₀W₀'s_level_with_the_atoms_held_eV": 0.87, "r²SCAN's_relaxation_energy_eV": 0.36, "change_in_a_larger_supercell_eV": 0.02}]}}}}, "HSE06": {"method": {"name": "HSE06 supercell at one k-point, with the atoms relaxed from where r²SCAN left them after a search in PBEsol, and from the structures that were supplied afterwards, and corrected for its size, with r²SCAN's changes of energy in a larger supercell of 96 atoms at four k-points", "program": "Our DFT code, after the semilocal runs in VASP 6.6.1, with our own scripts for the search, the relaxations and the size correction", "known_error": "As it's run here, against 9 measured levels of interstitials (all in Si or Ge), this method was 0.13 eV off on average, or 12% of the gap (28% at worst), where guessing mid-gap is 26% off. Any that it didn't find in the gap (2) count as at its edge. That missed our pass mark, since it lacked over a fifth of the levels. It gave no value for 1 more. The tests of the method as it's run here weren't blind: the calculation, and our rules for which values count, were refined after results on those cases had been seen, though nothing was fitted to them."}, "values": {"host_band_gap_eV": 1.67, "stable_charges": [3, 1, -1], "further_charges_may_be_stable": true, "transition_levels": [{"charges": "+3/+1", "above_valence_band_eV": 0.2, "below_conduction_band_eV": 1.47}, {"charges": "+1/-1", "above_valence_band_eV": 1.18, "below_conduction_band_eV": 0.49}]}}, "DD-RSH-CAM": {"method": {"name": "DD-RSH-CAM supercell at one k-point, with the atoms relaxed from where r²SCAN left them after a search in PBEsol, and from the structures that were supplied afterwards, and corrected for its size, with r²SCAN's changes of energy in a larger supercell of 96 atoms at four k-points", "program": "Our DFT code, after the semilocal runs in VASP 6.6.1, with our own scripts for the search, the relaxations and the size correction", "known_error": "As it's run here, against 9 measured levels of interstitials (all in Si or Ge), this method was 0.23 eV off on average, or 20% of the gap (54% at worst), and mostly too high, where guessing mid-gap is 26% off. Any that it didn't find in the gap (2) count as at its edge. That missed our pass mark, since it lacked over a fifth of the levels. It gave no value for 1 more. The tests of the method as it's run here weren't blind: the calculation, and our rules for which values count, were refined after results on those cases had been seen, though nothing was fitted to them."}, "values": {"host_band_gap_eV": 1.89, "stable_charges": [3, 1, -1], "further_charges_may_be_stable": true, "transition_levels": [{"charges": "+3/+1", "below_conduction_band_eV": 1.55}, {"charges": "+1/-1", "above_valence_band_eV": 1.24, "below_conduction_band_eV": 0.66}]}}}, "formation_energy_from_the_elements_in_mid_gap": {"about": "The guest comes from its element at 0 K, and any atom that it replaces returns to its own, so no compound limits their chemical potentials. The Fermi level is in the middle of HSE06's gap, and each method has its own lowest charge there. The elements have r²SCAN's structures and magnetic orders in each method, but for weak moments and moves worth under 0.05 eV, and any change that r²SCAN found in a larger supercell is added in each. Unless it's noted otherwise, the r²SCAN and rev-vdW-DF2 values are VASP's, shifted by our DFT code's difference from it on single points in r²SCAN. The HSE06 value comes from the same code and supercells as its levels, with no dispersion forces. The rev-vdW-DF2 value comes from single points in VASP on r²SCAN's structures and spins, at each charge within 0.5 eV of the lowest in r²SCAN. HSE06's and rev-vdW-DF2's formation energies haven't been checked against measurements.", "r²SCAN": {"program": "VASP, shifted towards our DFT code", "charge": 1, "energy_eV": 3.97}, "HSE06": {"program": "our DFT code", "charge": 1, "energy_eV": 4.04, "by_charge_with_fermi_level_at_valence_band_top_eV": {"+3": 2.79, "+1": 3.2, "−1": 5.57}}, "rev-vdW-DF2": {"program": "VASP, shifted towards our DFT code", "charge": 1, "energy_eV": 3.9}, "agreement": {"on_the_sign": "they agree", "spread_eV": 0.14, "spread_as_percent_of_the_mean_size": 4}}, "explaining_quantities": {"about": "These are for the first supercell, and the charges that came out stable, except those whose energy is only an estimate. Each functional relaxes from the last one's structure, and stops once it's predicted to gain under 8 meV more (16 in r²SCAN, after its first step), so distances may be a few hundredths of an Å off its own minimum, or still the last one's. One k-point can split bonds that should be equal, by as much as 6% for a soft centre in a narrow gap, and so a splitting of that size doesn't show a real distortion. A guest's move off its site may be false too. Orbitals are Kohn–Sham ones at the supercell's one k-point, which misses the band edges, and count from that functional's own valence-band top with no correction for the cell's charge, so they aren't transition levels. The nearest atoms needn't all be bonded.", "host_band_edges_on_r²SCAN's_structure_with_the_mean_potentials_aligned": {"r²SCAN": {"valence_band_top_eV": 0.0, "conduction_band_bottom_eV": 1.28}, "HSE06": {"valence_band_top_eV": -0.18, "conduction_band_bottom_eV": 1.49}}, "host_static_permittivity_in_r²SCAN_principal_values": [12.6, 12.6, 12.6], "r²SCAN": {"moments_and_shares": "within VASP's atomic spheres", "by_charge": {"+3": {"no_atom_moved_in_this_functional": true, "nearest_atoms_Å": {"As": [2.14, 2.14, 2.2, 2.2]}, "largest_move_of_a_host_atom_Å": 2.87, "the_cell's_moment_μB": 0, "highest_filled_orbital": {"eV": -0.7, "percent_on_the_guest": 0}, "lowest_empty_orbital": {"eV": 0.97, "percent_on_the_guest": 2}}, "+1": {"nearest_atoms_Å": {"Ga": [1.97], "As": [1.99, 2.0], "Al": [3.46]}, "largest_move_of_a_host_atom_Å": 0.91, "the_cell's_moment_μB": 0, "highest_filled_orbital": {"eV": -0.16, "percent_on_the_guest": 20}, "lowest_empty_orbital": {"eV": 1.36, "percent_on_the_guest": 37}}, "0": {"nearest_atoms_Å": {"As": [1.92, 3.46], "Ga": [2.02, 2.07]}, "largest_move_of_a_host_atom_Å": 0.93, "the_cell's_moment_μB": 1, "moment_on_the_guest_μB": 0.04, "highest_filled_orbital": {"eV": 0.35, "percent_on_the_guest": 11}, "lowest_empty_orbital": {"eV": 1.13, "percent_on_the_guest": 6}}, "-1": {"nearest_atoms_Å": {"As": [1.94], "Ga": [2.04, 2.05], "Al": [3.18]}, "largest_move_of_a_host_atom_Å": 1.27, "the_cell's_moment_μB": 0, "highest_filled_orbital": {"eV": 0.58, "percent_on_the_guest": 9}, "lowest_empty_orbital": {"eV": 1.69, "percent_on_the_guest": 26}}}}, "HSE06": {"moments_and_shares": "Hirshfeld's and Voronoi's, in our DFT code", "by_charge": {"+3": {"nearest_atoms_Å": {"As": [2.13, 2.14, 2.2, 2.2]}, "largest_move_of_a_host_atom_Å": 2.88, "the_cell's_moment_μB": 0, "highest_filled_orbital": {"eV": -0.73, "percent_on_the_guest": 1}, "lowest_empty_orbital": {"eV": 1.31, "percent_on_the_guest": 2}}, "+1": {"nearest_atoms_Å": {"Ga": [1.96], "As": [1.99, 2.0], "Al": [3.46]}, "largest_move_of_a_host_atom_Å": 0.91, "the_cell's_moment_μB": 0, "highest_filled_orbital": {"eV": -0.24, "percent_on_the_guest": 19}, "lowest_empty_orbital": {"eV": 1.75, "percent_on_the_guest": 35}}, "-1": {"nearest_atoms_Å": {"As": [1.94], "Ga": [2.04, 2.05], "Al": [3.2]}, "largest_move_of_a_host_atom_Å": 1.26, "the_cell's_moment_μB": 0, "highest_filled_orbital": {"percent_on_the_guest": 9}, "lowest_empty_orbital": {"eV": 2.07, "percent_on_the_guest": 23}}}}, "DD-RSH-CAM": {"moments_and_shares": "Hirshfeld's and Voronoi's, in our DFT code", "by_charge": {"+3": {"nearest_atoms_Å": {"As": [2.13, 2.14, 2.19, 2.19]}, "largest_move_of_a_host_atom_Å": 2.88, "the_cell's_moment_μB": 0, "highest_filled_orbital": {"eV": -0.71, "percent_on_the_guest": 1}, "lowest_empty_orbital": {"eV": 1.38, "percent_on_the_guest": 2}}, "+1": {"nearest_atoms_Å": {"Ga": [1.97], "As": [1.99, 2.0], "Al": [3.46]}, "largest_move_of_a_host_atom_Å": 0.92, "the_cell's_moment_μB": 0, "highest_filled_orbital": {"eV": -0.2, "percent_on_the_guest": 19}, "lowest_empty_orbital": {"eV": 1.8, "percent_on_the_guest": 34}}, "-1": {"nearest_atoms_Å": {"As": [1.95], "Ga": [2.04, 2.05], "Al": [3.21]}, "largest_move_of_a_host_atom_Å": 1.26, "the_cell's_moment_μB": 0, "highest_filled_orbital": {"eV": 0.58}, "lowest_empty_orbital": {"eV": 2.12, "percent_on_the_guest": 23}}}}}, "structure": {"host": {"relaxed_in": "r²SCAN", "relaxed_by": "our DFT code", "cell": {"a": 5.671}, "sites": [["Ga", "3c", 0, 0.5, 0.5], ["Al", "1a", 0, 0, 0], ["As", "4e", 0.2498, 0.2498, 0.2498]], "starting_structure": "an ordered model of a disordered alloy, made by putting other elements into a structure from the Materials Project or the Crystallography Open Database and relaxing it with the learned potential PET-OMat"}, "defect_in_r²SCAN": {"supercell_vectors_Å": [[-5.671, -5.671, 5.671], [-5.671, 5.671, 5.671], [-5.671, 0.0, -11.342]], "the_16_nearest_atoms_from_the_guest_by_charge_Å": {"+3": [["As", 1.19, 1.25, 1.26], ["As", 1.22, -1.26, -1.24], ["As", -1.27, -1.28, 1.27], ["As", -1.27, 1.27, -1.28], ["Al", -2.96, 0.0, 0.01], ["Ga", -0.16, -2.69, -2.69], ["Ga", 2.7, 2.74, -0.02], ["Ga", 2.7, -0.05, 2.76], ["Ga", 2.72, 0.0, -2.78], ["Ga", 2.71, -2.79, 0.04], ["Ga", -0.08, 2.75, 2.78], ["Ga", -2.85, 2.9, 0.01], ["Ga", -2.84, -2.92, -0.02], ["Ga", -2.86, -0.02, -2.92], ["Ga", 0.0, 2.87, -2.9], ["Ga", -2.85, 0.01, 2.93]], "+1": [["Ga", -0.01, -0.03, 1.97], ["As", -1.31, 1.34, -0.67], ["As", 1.34, -1.37, -0.59], ["Al", 2.9, 0.01, -1.88], ["Al", -2.86, -0.07, -1.96], ["Ga", 0.1, 2.89, -1.95], ["Ga", 0.0, -2.92, -1.95], ["As", -1.56, -1.6, 2.77], ["As", 1.54, 1.53, 2.82], ["As", -1.39, -1.47, -3.31], ["As", 1.51, 1.42, -3.29], ["Ga", -2.69, 2.7, 0.99], ["Ga", 2.7, -2.72, 1.1], ["Ga", -2.77, -2.81, 0.97], ["Ga", 2.81, 2.78, 1.09], ["As", 4.22, 1.3, -0.26]], "0": [["As", 0.2, 1.9, 0.21], ["Ga", -1.36, -0.63, -1.36], ["Ga", 1.39, -0.68, 1.38], ["As", 0.04, -1.94, -2.87], ["As", -2.87, -1.94, 0.04], ["Al", 1.63, 2.71, -1.53], ["As", 0.01, -1.94, 2.95], ["As", 2.96, -1.94, 0.02], ["Ga", -1.56, 2.72, 1.65], ["Al", 1.47, -3.29, -1.4], ["Ga", -1.43, -3.29, 1.48], ["As", -2.72, 0.95, -2.73], ["As", 2.77, 0.94, 2.76], ["As", 2.82, 0.98, -2.77], ["As", -2.77, 0.98, 2.85], ["Ga", -4.21, -0.38, 1.37]], "-1": [["As", 0.42, 1.8, 0.59], ["Ga", -1.39, -0.69, -1.32], ["Ga", 1.29, -0.97, 1.27], ["Al", 1.36, 2.46, -1.5], ["Ga", -1.66, 2.53, 1.47], ["As", -0.08, -2.1, -2.87], ["As", -0.09, -2.15, 2.89], ["As", -2.94, -2.1, -0.01], ["As", 2.89, -2.2, -0.04], ["As", 2.65, 0.72, 2.7], ["As", 2.66, 0.81, -2.78], ["Al", 1.37, -3.5, -1.46], ["As", -2.84, 0.76, -2.77], ["As", -2.86, 0.81, 2.76], ["Ga", -1.55, -3.49, 1.46], ["Ga", 4.14, -0.52, -1.31]]}}}, "notes": {"on all the methods": ["Charges from +3 to −3 were calculated, in a supercell of 48 atoms whose images lie 9.8 Å apart. There, at one mean-value k-point, away from Γ, VASP relaxed 257 defect structures with PBEsol, and then, with r²SCAN, the best at each charge that the defect held. A relaxation stops, often at its first step in the second functional, once it is predicted to gain under 4 meV more in the first or 8 meV in the second (16 after its first step), and that gain is counted. One that runs out of steps may have up to 50 meV left. The size correction (after Kumagai and Oba) uses a static permittivity of 12.6. Of the structures in PBEsol, 156 began from random places, at charges of +3, +2, +1, 0, −1, −2 and −3, and six of these came to no usable end. An earlier best structure at each such charge was also relaxed further in PBEsol, towards a tolerance of 0.2 meV. Where PBEsol left other forms near the best there, the lowest few were relaxed in r²SCAN too. Last, nine in PBEsol began from the best structure of a nearby charge. That stage, with its finds carried to nearby charges, lowered the first supercell's own state by 0.35 eV at 0, 0.28 eV at −1, 0.38 eV at −2 and 0.27 eV at −3. Since the first supercell's size can decide between close structures, two more of them, at charges of +1 and −1, were relaxed in r²SCAN in a larger one too. So was one that came of relaxing a winner's structure at a nearby charge in the first supercell, at a charge of 0. For the charge +1 such a structure lies 0.12 eV (7% of HSE06's gap) below the earlier choice there, and 0.09 eV below it in the first supercell. It takes that one's place in both cells. Unless it was supplied later, a structure that was replaced didn't go on to the hybrids, in which it could be the lower. After all that, two more structures were supplied, since other runs of ours suggested a lower state or a further stable charge. At +3 and +2 there were two that we had reached by relaxations, at this charge or others, from a structure that our searches by DFT had found for another guest in this crystal. Each was relaxed in r²SCAN in the first supercell and, if it was sound there, in the larger one, which decides. That lowered r²SCAN's own state by 0.59 eV at +3 and 0.22 eV at +2. Each form that we had reached so was also tried in PBEsol at any nearby charge where it seemed promising, and only the best were supplied.", "But for what was supplied, only its likeliest places and some random ones were calculated, so a lower one may have been missed.", "A guest that takes a host atom's site, and leaves that atom between the others, can count as this defect too, but the search often misses such forms. The values aren't compared with those of the two as separate defects, which may cost less.", "At a charge of +3 it has in effect taken one Al's site in the first supercell, so the atom without a site is the host's.", "Only the nearest neighbours are listed, so longer bonds may be left out.", "Every value leaves out spin–orbit coupling, which in r²SCAN narrows the host's gap by 0.10 eV (8%).", "The host was relaxed with its symmetry kept. On a coarser k-mesh that both codes took, VASP's gap with the supercell's PAW files differs from our DFT code's in HSE06 by −0.017 eV (−1.0%), and in DD-RSH-CAM by −0.084 eV (−4.5%). The conduction-band bottom is set by our DFT code's gap, so depths below it from VASP's cells would change by as much against VASP's own.", "DD-RSH-CAM's share of exact exchange comes from the electronic permittivity in r²SCAN, and wasn't made self-consistent. Fitted to the screening in the random-phase approximation on r²SCAN's bands, its inverse range is 1.20 Å⁻¹.", "The search can still miss a lower structure. In 91 settled defects of a random sample, twelve further random starting structures at each charge that they held lowered the least energy at some Fermi level by over 0.1 eV in 11, in r²SCAN's first supercell. The median of those falls was 0.4 eV (17% of the gap), and the largest 1.9 eV. Counting unstable charges too, 27 of 424 states fell by over 0.1 eV. This record's search had one more round than was tested there, and how often that still misses a structure wasn't measured.", "At a charge of 0, −1, −2 and −3, the search's last stage replaced its earlier state, for a gain of under 0.5 eV. That earlier state could still be the lower in a larger supercell or a hybrid.", "To scale any error here, 0.1 eV is 6% of this crystal's gap in HSE06. The tests and other runs of ours that the methods' notes cite mostly used earlier builds of the programs."], "on r²SCAN": ["Aligned by the mean electrostatic potential, HSE06's valence-band top lies 0.18 eV below r²SCAN's, and its conduction-band bottom 0.21 eV above r²SCAN's, whose gap is 1.28 eV with the supercell's settings. Unless it is said below, a deep level stays put while those edges move, so its depth changes by that edge's shift.", "With r²SCAN, VASP also relaxed the states that are stable or nearly so in a larger supercell, of 96 atoms whose images lie 13.9 Å apart, and corrected them likewise. That changed their energies by +0.09 eV at +3, +0.07 eV at +2, −0.04 eV at +1, −0.01 eV at 0 and +0.01 eV at −1. In that cell they and the perfect crystal were last relaxed with four k-points in place of one, which by itself changed their energies by up to 0.11 eV. The results include those changes, while the structures and the relaxation that follows a capture are the first cell's. Any other charge takes the change of the nearest one that was repeated, or of that one's earlier structure where the larger cell chose another. Counting from the valence-band top, and with the structures that the larger cell chose, the first cell alone gave (+3/+1) at 0.16 eV; (+1/0) at 1.08 eV; (0/−1) at 1.14 eV.", "The level (+3/+1) takes more than one electron at once (negative U), and there the charge +2 lies 0.50 eV higher.", "At a charge of +3, it has 4 As at 2.14 to 2.20 Å, and one Al atom has moved 2.9 Å away from it. At a charge of +1, it has 1 Ga at 1.97 Å and 2 As at 1.99 Å, and one Ga atom has moved 0.9 Å away from it. At a charge of 0, with one unpaired electron and 50% of the atoms' spin on one As, it has 1 As at 1.92 Å and 2 Ga at 2.02 to 2.07 Å, and one As atom has moved 0.9 Å away from it. At a charge of −1, it has 1 As at 1.94 Å and 2 Ga at 2.04 Å, and one As atom has moved 1.3 Å away from it.", "At a charge of −3 it or the atoms near it can rearrange, but the best such structure that was found misses being stable by 0.59 eV where it comes nearest: it has 1 As at 2.03 Å, 2 Ga at 2.05 Å and 1 Al at 2.08 Å, and one As atom has moved 1.6 Å away from it.", "These energies put the crystal 3 meV per atom above its competing phases of other formulas, which is within the functional's error, so it is taken as level with them, which narrows the chemical potentials' range or fixes them. From its element at 0 K, whatever else that would form, it costs 0.09 eV less.", "At a charge of +3 the defect can capture an electron from the conduction-band bottom, which frees 1.08 eV. The atoms then move, by 1.3 amu^½ Å in mass-weighted distance, and give 0.06 eV to phonons, so the emission peaks at 1.02 eV. They relax too little within the cell for the phonons' energy to be told from noise, but by a classical estimate the band is 0.13 eV wide at half its height at 300 K. As it came, that energy is 26 meV, for a Huang–Rhys factor of 2.3, which is only for information. The two states' parabolas cross 4.4 eV up, which is the classical barrier to capture without light. Any error in HSE06's gap passes into these energies. This capture is at the level (+3/+2), 0.59 eV above the valence-band top and 1.08 eV below the conduction-band bottom. That isn't among the levels above, since the state at a charge of +2 misses being stable by 0.50 eV where it comes nearest. In that state, with one unpaired electron, it has 4 As at 2.14 to 2.21 Å, and one Al atom has moved 2.9 Å away from it. With so little relaxation the barrier can't be told from noise either. In our tests of an earlier version of this method in GaN, emission peaks were 0.15 to 0.9 eV too low, or 4 to 26% of its gap.", "At a charge of −3 at least one starting structure didn't settle, or moved atoms too far out for this cell, and is left out. That near the valence-band top, and at so high a charge, (+3/+1) may not lie in the gap at all, given the error of the correction for the cell's size.", "The level (+3/+1) lies inside r²SCAN's own valence band, and would leave the gap if it moved with that edge to HSE06's. The charge 0 is stable by only 0.03 eV, which is within this method's error, so it may not be stable at all.", "The chemical potentials rest on energies at 0 K in r²SCAN, by our DFT code, of the elements, the host and any competing phases, each relaxed within its symmetry and searched for lower magnetic states in small cells. Those phases were picked from lists of known and predicted crystals by earlier calculations and learned potentials' estimates, so one may have been missed. Unmeasured cells that seem to be only the host with a little of the guest weren't counted."], "on HSE06": ["Our DFT code then relaxed the perfect cell and nine of the defect's structures in HSE06, on the same lattice. The perfect cell's atoms hardly moved. The valence-band top and the gap of 1.67 eV are HSE06's by our DFT code for the crystal's own cell, whose atoms were relaxed likewise, but on a k-mesh and with its symmetry kept. That hardly changed the gap.", "At each structure's end our DFT code searched for a lower electronic state, with the net spin free. The atoms were held in that search, so it can miss a state that is lower only once they have moved. For the states that count it found none more than 0.03 eV lower.", "Last, this hybrid relaxed the defect straight from each supplied structure. At +3 and +2 that gave the state that counts, whose gain on relaxing is from there.", "With r²SCAN, VASP also relaxed the states that are stable or nearly so in a larger supercell, of 96 atoms whose images lie 13.9 Å apart, and corrected them likewise. That changed their energies by +0.09 eV at +3, +0.07 eV at +2, −0.04 eV at +1, −0.01 eV at 0 and +0.01 eV at −1. In that cell they and the perfect crystal were last relaxed with four k-points in place of one, which by itself changed their energies by up to 0.11 eV. HSE06 wasn't run in that cell, and its energies at those charges are given the same changes. Any other charge takes the change of the nearest one that was repeated, or of that one's earlier structure where the larger cell chose another.", "As the Fermi level rises through the gap, the defect's charge goes from +3 to +1, then −1. (+3/+1) lies 0.20 eV above the valence-band top and 1.47 eV below the conduction-band bottom. It takes more than one electron at once (negative U), and there the charge +2 lies 0.44 eV higher. (+1/−1) lies 1.18 eV above the valence-band top and 0.49 eV below the conduction-band bottom. It takes more than one electron at once, but there the charge 0 lies 0.04 eV higher, so near that a negative U isn't shown.", "Counting from the valence-band top, the study from r²SCAN's energies, in the same gap, has (+3/+1) at 0.10 eV; (+1/0) at 1.10 eV; (0/−1) at 1.17 eV.", "At a charge of +3, it has 4 As at 2.13 to 2.20 Å, and one Al atom has moved 2.9 Å away from it. At a charge of +1, it has 1 Ga at 1.96 Å and 2 As at 2.00 Å, and one Ga atom has moved 0.9 Å away from it. At a charge of −1, it has 1 As at 1.94 Å and 2 Ga at 2.04 Å, and one As atom has moved 1.3 Å away from it.", "At a charge of −3 it can rearrange, but the best such structure that was found misses being stable by 0.59 eV where it comes nearest: it has 1 As at 2.02 Å, 2 Ga at 2.05 Å and 1 Al at 2.08 Å, and one As atom has moved 1.6 Å away from it.", "The defect's own relaxation in HSE06 gained 0.00 eV at +3, 0.00 eV at +2, 0.01 eV at +1, 0.02 eV at 0, 0.01 eV at −1, 0.01 eV at −2 and 0.01 eV at −3.", "The following capture's numbers are only for information, and aren't settled, since one of its two states isn't counted as stable. At a charge of +3 the defect can capture an electron from the conduction-band bottom, which frees 1.03 eV. The atoms then move, by 1.4 amu^½ Å in mass-weighted distance, and give 0.06 eV to phonons, so the emission peaks at 0.97 eV. They relax too little within the cell for the phonons' energy to be told from noise, but by a classical estimate the band is 0.13 eV wide at half its height at 300 K. As it came, that energy is 25 meV, for a Huang–Rhys factor of 2.6, which is only for information. The two states' parabolas cross 3.7 eV up, which is the classical barrier to capture without light. Any error in HSE06's gap passes into these energies. This capture is at the level (+3/+2), 0.64 eV above the valence-band top and 1.03 eV below the conduction-band bottom. That isn't among the levels above, since the state at a charge of +2 misses being stable by 0.44 eV where it comes nearest. In that state, with one unpaired electron, it has 4 As at 2.14 to 2.21 Å, and one Al atom has moved 2.9 Å away from it.", "At a charge of −3 at least one starting structure didn't settle, or moved atoms too far out for this cell, and is left out. That near the valence-band top, and at so high a charge, (+3/+1) may not lie in the gap at all, given the error of the correction for the cell's size."], "on DD-RSH-CAM": ["Our DFT code then relaxed the perfect cell and nine of the defect's structures in DD-RSH-CAM, on the same lattice. The perfect cell's atoms moved by up to 0.01 Å, which gained 0.01 eV, and the defect's structures were given the same moves beforehand. The valence-band top and the gap of 1.89 eV are DD-RSH-CAM's by our DFT code for the crystal's own cell, whose atoms were relaxed likewise, but on a k-mesh and with its symmetry kept. That widened the gap by 0.01 eV. DD-RSH-CAM's share of exact exchange falls from 100% at short range to 9% at long range, which is the inverse of the crystal's electronic permittivity, and is half way between at 0.4 Å.", "At each structure's end our DFT code searched for a lower electronic state, with the net spin free. The atoms were held in that search, so it can miss a state that is lower only once they have moved. For the states that count it found none more than 0.03 eV lower.", "Last, this hybrid relaxed the defect straight from each supplied structure. At +3 and +2 that gave the state that counts, whose gain on relaxing is from there.", "With r²SCAN, VASP also relaxed the states that are stable or nearly so in a larger supercell, of 96 atoms whose images lie 13.9 Å apart, and corrected them likewise. That changed their energies by +0.09 eV at +3, +0.07 eV at +2, −0.04 eV at +1, −0.01 eV at 0 and +0.01 eV at −1. In that cell they and the perfect crystal were last relaxed with four k-points in place of one, which by itself changed their energies by up to 0.11 eV. DD-RSH-CAM wasn't run in that cell, and its energies at those charges are given the same changes. Any other charge takes the change of the nearest one that was repeated, or of that one's earlier structure where the larger cell chose another.", "As the Fermi level rises through the gap, the defect's charge goes from +3 to +1, then −1. (+3/+1) lies 0.34 eV above the valence-band top and 1.55 eV below the conduction-band bottom. It takes more than one electron at once (negative U), and there the charge +2 lies 0.32 eV higher. (+1/−1) lies 1.24 eV above the valence-band top and 0.66 eV below the conduction-band bottom. It takes more than one electron at once, but there the charge 0 lies 0.04 eV higher, so near that a negative U isn't shown.", "Counting from the valence-band top, the study from r²SCAN's energies, in HSE06's gap of 1.7 eV, has (+3/+1) at 0.10 eV; (+1/0) at 1.10 eV; (0/−1) at 1.17 eV. That puts (+3/+1) 1.57 eV, (+1/0) 0.57 eV and (0/−1) 0.51 eV below HSE06's conduction-band bottom.", "At a charge of +3, it has 4 As at 2.13 to 2.19 Å, and one Al atom has moved 2.9 Å away from it. At a charge of +1, it has 1 Ga at 1.97 Å and 2 As at 1.99 Å, and one Ga atom has moved 0.9 Å away from it. At a charge of −1, it has 1 As at 1.95 Å and 2 Ga at 2.05 Å, and one As atom has moved 1.3 Å away from it.", "At a charge of −3 it can rearrange, but the best such structure that was found misses being stable by 0.17 eV where it comes nearest: it has 1 As at 2.02 Å, 2 Ga at 2.05 Å and 1 Al at 2.07 Å, and one As atom has moved 1.6 Å away from it.", "The defect's own relaxation in DD-RSH-CAM gained 0.00 eV at +3, 0.00 eV at +2, 0.01 eV at +1, 0.02 eV at 0, 0.01 eV at −1, 0.01 eV at −2 and 0.02 eV at −3.", "The following capture's numbers are only for information, and aren't settled, since one of its two states isn't counted as stable. At a charge of −1 the defect can capture a hole from the valence-band top, which frees 1.19 eV. The atoms then move, by 5.8 amu^½ Å in mass-weighted distance, and give 0.34 eV to phonons, so the emission peaks at 0.85 eV. Of that relaxation, 0.03 eV is the correction for the cell's size, mostly for the ions' polarisation beyond it. The motion and its forces are only those within the cell. By the forces that set off that motion, the phonons' mean energy is 33 meV, and so the Huang–Rhys factor is 10. That makes the band 0.25 eV wide at half its height in the cold, and 0.33 eV at 300 K. The two states' parabolas cross 0.54 eV up, which is the classical barrier to capture without light. Any error in DD-RSH-CAM's gap passes into these energies. This capture is at the level (0/−1), 1.19 eV above the valence-band top and 0.70 eV below the conduction-band bottom. That isn't among the levels above, since the state at a charge of 0 misses being stable by 0.04 eV where it comes nearest. In that state, with one unpaired electron and 47% of the atoms' spin on one As, it has 1 As at 1.91 Å and 2 Ga at 2.04 to 2.08 Å, and one As atom has moved 0.9 Å away from it.", "At a charge of −3 at least one starting structure didn't settle, or moved atoms too far out for this cell, and is left out."]}, "run_times": ["HSE06 single point, with a search for lower states, in our DFT code (48 atoms): 113 s on 8 vCPUs (AMD EPYC).", "HSE06 relaxation, with a search for lower states, in our DFT code, 8 runs (48 to 49 atoms): 70 to 773 s each on 8 vCPUs (AMD EPYC, Intel Xeon).", "HSE06 band edges of the host in our DFT code (8 atoms): 5 s on 16 vCPUs (AMD EPYC).", "HSE06 relaxation of the host's own cell in our DFT code (8 atoms): 14 s on 8 vCPUs (AMD EPYC).", "HSE06 band edges of the host in our DFT code (8 atoms): 12 s on 8 vCPUs (AMD EPYC).", "DD-RSH-CAM single point, with a search for lower states, in our DFT code, 2 runs (48 to 49 atoms): 141 to 560 s each on 8 vCPUs (AMD EPYC, Intel Xeon).", "DD-RSH-CAM relaxation, with a search for lower states, in our DFT code, 8 runs (48 to 49 atoms): 105 to 552 s each on 8 vCPUs (AMD EPYC, Intel Xeon).", "DD-RSH-CAM band edges of the host in our DFT code (8 atoms): 8 s on 16 vCPUs (AMD EPYC).", "DD-RSH-CAM relaxation of the host's own cell in our DFT code (8 atoms): 29 s on 8 vCPUs (Intel Xeon).", "DD-RSH-CAM band edges of the host in our DFT code (8 atoms): 76 s on 8 vCPUs (Intel Xeon).", "HSE06 relaxation, with a search for lower states, in our DFT code, 2 runs (49 atoms): 13 to 14 s each on one H100.", "HSE06 single point, with a search for lower states, in our DFT code (49 atoms): 11 s on one H100.", "DD-RSH-CAM relaxation, with a search for lower states, in our DFT code, 2 runs (49 atoms): 17 to 20 s each on one H100.", "HSE06 single point of a reference in our DFT code (12 atoms): 18 s on 8 vCPUs (AMD EPYC).", "r²SCAN single point, with a search for lower states, in our DFT code, 5 runs (48 to 49 atoms): 27 to 62 s each on 8 vCPUs (AMD EPYC, AMD EPYC 9755).", "r²SCAN single point of a reference in our DFT code (12 atoms): 3 s on 8 vCPUs (AMD EPYC).", "G₀W₀ of the host in our DFT code (8 atoms): 9 s on 16 vCPUs (AMD EPYC).", "G₀W₀ of a doped supercell in our DFT code, 3 runs (49 atoms): 47 to 58 s each on 16 vCPUs (AMD EPYC, Intel Xeon 6975P-C)."]}